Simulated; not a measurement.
{"formula": "BaV2SiO8", "space_group": "C2/m", "property": "orbital make-up of the electronic states", "method": {"name": "r²SCAN, with Löwdin's projections of the states", "program": "our DFT code", "known_error": "In our tests on 61 crystals, our DFT code and VASP agreed within 0.05 eV on a centre and 1 point on a share nine times in ten, but another choice of orbitals often changes a share by 10 to 60% of itself, and typically moves a centre by 0.1 eV, or by 0.3 for an early metal's d and 0.7 for a metal's p."}, "notes": ["Our DFT code projects the states on free atoms' orbitals, made orthogonal by Löwdin's method, and our own script averages over energy, so counts and shares are approximate.", "A shell's centre is the mean energy of the middle 80% of its filled states, over all its element's atoms, and its marks are the means around their 10% and 90% points. Its count includes its share of the bonds, so a formally empty shell has one too.", "What a shell has below the lowest energy that is counted, as in the 2s bands of N, O and F, is left out, so its count can be short.", "Energies are from the valence-band top, and states are counted down to −12 eV, or −17 for Ba 5p. A shell may have gaps between its marks, so its centre is a mean and needn't be a level. Weight in a distant band can pull a mark far out, and the centre too.", "The shares of the highest filled and the lowest empty state are means over any states that are degenerate with them. Those within 0.3 eV can differ, since a flatter band nearby can outweigh that state.", "The rest of the states lies in shells that aren't named, such as most elements' outer s, or in no orbital, as between the atoms. Most metals' empty p shells aren't projected on, so their neighbours' counts and shares take in part of that weight.", "The empty d shell of Ba is projected on for the shares, and not for the counts.", "The d shell of Ba is wide enough to take in part of the neighbours' states, so its weight in the filled states can be too high.", "These states are calculated without spin–orbit coupling, which would split Ba 5p.", "The remaining notes are on the crystal's structure and ground state.", "In our tests on thirteen oxides of pentavalent V, the gap in r²SCAN was from 13% narrower than the measured one to 30% wider, and more often wider."], "structure": {"cell": {"a": 8.482, "b": 5.352, "c": 7.475, "beta": 93.79}, "sites": [["Ba", "2a", 0, 0, 0], ["V", "4i", 0.3666, 0, 0.6966], ["Si", "2c", 0, 0, 0.5], ["O", "4i", 0.2053, 0, 0.5529], ["O", "4i", 0.3201, 0, 0.9088], ["O", "8j", 0.0219, 0.2308, 0.332]], "relaxed_in": "r²SCAN", "starting_structure": "a calculated one from the Open Quantum Materials Database"}, "values": {"filled_shells": {"Ba 5p": {"electrons_per_atom": 5.9, "centre_eV": -10.37, "lower_mark_eV": -10.5, "upper_mark_eV": -9.7}, "V 3d": {"electrons_per_atom": 3.0, "centre_eV": -3.27, "lower_mark_eV": -5.4, "upper_mark_eV": -1.8}, "Si 3p": {"electrons_per_atom": 0.8, "centre_eV": -5.22, "lower_mark_eV": -5.5, "upper_mark_eV": -4.1}, "O 2p": {"electrons_per_atom": 4.9, "centre_eV": -2.42, "lower_mark_eV": -5.2, "upper_mark_eV": -0.6}}, "shares_within_0.3_eV_of_the_valence_band_top_percent": {"O 2p": 97, "V 3d": 2, "the rest": 1}, "shares_within_0.3_eV_of_the_conduction_band_bottom_percent": {"V 3d": 71, "O 2p": 22, "Ba 5d": 1, "Si 3p": 1, "the rest": 5}, "shares_of_the_highest_filled_state_percent": {"O 2p": 99, "the rest": 1}, "shares_of_the_lowest_empty_state_percent": {"V 3d": 75, "O 2p": 19, "Ba 5d": 3, "the rest": 3}}, "ground_state": {"method": "r²SCAN", "program": "our DFT code", "energy_above_hull_meV_per_atom": 35, "magnetic_order": "none"}, "notes_on_the_results": {"notes": ["The highest energy at which Ba 5p holds most of the states is −10.22 eV, and the next band begins 2.80 eV above that."]}, "run_times": {"this_property": ["Our DFT code, r²SCAN single point with density of states, 2 runs (12 atoms, 144 k-points, 1,152-point k-mesh for the density of states): 22 s each on 16 vCPUs (AMD EPYC).", "Of these, the runs added for the analysis of the shells (methods run: r²SCAN) used 5.9 vCPU-minutes.", "Of these, the runs added for the analysis of the band edges (methods run: r²SCAN) used 5.9 vCPU-minutes.", "A calculation may also rest on runs that weren't added for it."]}}